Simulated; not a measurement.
{"formula": "MgPd4Zn", "space_group": "C2/m", "property": "orbital make-up of the electronic states", "method": {"name": "r²SCAN, with Löwdin's projections of the states", "program": "our DFT code", "known_error": "In our tests on 61 crystals, our DFT code and VASP agreed within 0.05 eV on a centre and 1 point on a share nine times in ten, but another choice of orbitals often changes a share by 10 to 60% of itself, and typically moves a centre by 0.1 eV, or by 0.3 for an early metal's d and 0.7 for a metal's p."}, "notes": ["Our DFT code projects the states on free atoms' orbitals, made orthogonal by Löwdin's method, and our own script averages over energy, so counts and shares are approximate.", "A shell's centre is the mean energy of the middle 80% of its filled states, over all its element's atoms, and its marks are the means around their 10% and 90% points. Its count includes its share of the bonds, so a formally empty shell has one too.", "In our tests against measurement (in arXiv:1505.05245 and arXiv:2007.11150), r²SCAN put the d states of Zn and Cd 1.6 to 3.2 eV too high.", "Energies are from the Fermi level, and states are counted down to −12 eV, or −17 for Zn 3d. A shell may have gaps between its marks, so its centre is a mean and needn't be a level. Weight in a distant band can pull a mark far out, and the centre too.", "Densities of states are of both spins, and are converged to about 5%, except beside narrow peaks and in dips. Those at the Fermi level are averaged over about 0.1 eV, so beside a steep edge they take in its tail."], "caution": "Some of these results are doubtful; see the notes after them.", "values": {"filled_shells": {"Pd 4d": {"electrons_per_atom": 9.5, "centre_eV": -2.62, "lower_mark_eV": -4.4, "upper_mark_eV": -1.0}, "Zn 3d": {"electrons_per_atom": 10.0, "centre_eV": -7.12, "lower_mark_eV": -7.3, "upper_mark_eV": -6.4}}, "states_at_the_fermi_level_per_eV_per_atom": 0.3, "mean_states_per_eV_per_atom_in_ranges_from_the_fermi_level": {"−1.5 to 0 eV": 1.08, "−0.3 to 0 eV": 0.32, "0 to 0.3 eV": 0.29, "0 to 1.5 eV": 0.28}, "shares_at_the_fermi_level_percent": {"Pd 4d": 51, "the rest": 48}, "states_at_the_fermi_level_per_eV_per_atom_of_its_element": {"Pd 4d": 0.23, "Zn 3d": 0.007}}, "structure": {"cell": {"a": 10.668, "b": 2.943, "c": 5.852, "beta": 105.92}, "sites": [["Mg", "2a", 0, 0, 0], ["Pd", "4i", 0.3398, 0, 0.1764], ["Pd", "4i", 0.3452, 0, 0.6656], ["Zn", "2c", 0, 0, 0.5]], "relaxed_in": "r²SCAN", "starting_structure": "a calculated one from the Alexandria database"}, "ground_state": {"method": "r²SCAN", "program": "our DFT code", "energy_above_hull_meV_per_atom": 37, "magnetic_order": "none"}, "notes_on_the_results": {"notes": ["Within 1.5 eV of the Fermi level the density of states, per eV and atom and averaged over about 0.1 eV, is highest (2.06) at −1.00 eV. It stays above half of that from −1.48 to −0.73 eV. Within 1.5 eV of the Fermi level it is lowest (0.26) at +0.70 eV.", "The rest of the states lies in shells that aren't named, such as most elements' outer s, or in no orbital, as between the atoms. At the Fermi level it is so large that the named shells are a poor description. Most metals' empty p shells aren't projected on, so their neighbours' counts and shares take in part of that weight."]}, "run_times": {"this_property": ["Our DFT code, r²SCAN single point with density of states (6 atoms, 1,183 k-points, 6,348-point k-mesh for the density of states): 42 s on 16 vCPUs (AMD EPYC)."]}}